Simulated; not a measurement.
{"formula": "ZrFeCo2", "space_group": "R-3m", "property": "electric field gradients and quadrupole couplings", "method": {"name": "r²SCAN", "program": "dft", "known_error": "In our tests on 74 crystals, none a known magnet or with a U, 83 quadrupole couplings lay typically 10% from the measured ones, but small ones can be far off, and in four salts with nearly degenerate d orbitals Fe's Mössbauer splittings were mostly 1.6 to 3 times too large."}, "notes": ["The gradients are for atoms at rest. Vzz is the tensor's principal value of largest size. A coupling is the size of eQVzz/h, for the isotope's tabulated quadrupole moment Q (Stone, IAEA, INDC(NDS)-0833, 2021). A site's number counts its element's sites in the structure's order.", "The gradients are those of the magnetic state, whose order, uneven filling of the orbitals or slight distortion can give a site a gradient or an asymmetry that the structure's symmetry forbids. Where it makes a site's atoms differ, the largest is given. An NQR line leaves out the hyperfine field of that order, which would split it.", "The remaining notes are on the crystal's structure and ground state.", "r²SCAN puts the magnetic metals Cr, Fe and Co too low in energy beside many of their compounds, so one that has been made can seem unstable, most of all where that element is among its competing phases.", "r²SCAN can give a metal moments that are too large, or that the real one lacks, and can choose the wrong order."], "structure": {"cell": {"a": 4.944, "c": 23.235}, "sites": [["Zr", "3a", 0, 0, 0], ["Zr", "6c", 0, 0, 0.1409], ["Fe", "3b", 0, 0, 0.5], ["Fe", "6c", 0, 0, 0.3343], ["Co", "18h", 0.1646, 0.8354, 0.2497]], "relaxed_in": "r²SCAN", "starting_structure": "a calculated one from the Alexandria database"}, "values": {"sites": {"Zr1": {"Vzz_1e21_V_per_m2": 6.03, "asymmetry": 0.0, "isotope": "91Zr", "quadrupole_coupling_size_MHz": 25.7, "highest_NQR_line_MHz": 7.7}, "Zr2": {"Vzz_1e21_V_per_m2": 2.15, "asymmetry": 0.0, "isotope": "91Zr", "quadrupole_coupling_size_MHz": 9.13, "highest_NQR_line_MHz": 2.74}, "Fe1": {"Vzz_1e21_V_per_m2": -3.31, "asymmetry": 0.0}, "Fe2": {"Vzz_1e21_V_per_m2": -4.47, "asymmetry": 0.0}, "Co": {"Vzz_1e21_V_per_m2": 5.29, "asymmetry": 0.56, "Vzz_axis": "at right angles to c", "isotope": "59Co", "quadrupole_coupling_size_MHz": 53.8, "highest_NQR_line_MHz": 11.1}}}, "ground_state": {"method": "r²SCAN", "program": "dft", "energy_above_hull_meV_per_atom": 75, "magnetic_order": "ferrimagnetic"}, "notes_on_the_results": {"notes": ["By Löwdin's projections, Co's d orbitals hold 7.80 electrons, and dxy + dx²−y² − (dxz + dyz)/2 − dz² is +0.05, with z along the axis of Vzz. These counts move charge from anions to cations, so they compare only between sites with like neighbours, and to about 0.03 electron. A positive imbalance makes Vzz more positive, but uneven p orbitals, which aren't counted, often outweigh it.", "At Zr1, Zr2, Fe1 and Fe2, a coarser mesh of k-points may change the gradient by up to a quarter, or by 0.04 × 10²¹ V/m² where it is small."]}, "run_times": {"this_property": ["r²SCAN single point with electric field gradients, 2 runs (12 atoms, spin-polarised): 26 s (500 k-points) and 73 s (1,323 k-points) on 16 vCPUs (AMD EPYC).", "r²SCAN single point (12 atoms, 500 k-points, spin-polarised): 40 s on 16 vCPUs (AMD EPYC).", "Together these used 37 vCPU-minutes."]}}